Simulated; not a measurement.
{"formula": "ZnGeP2", "space_group": "I-42d", "property": "an insulator's band gap by Slater's half-occupation idea, a semilocal stand-in for GW", "method": {"name": "the DFT-1/2 method, starting from the crystal as relaxed in r²SCAN", "program": "VASP 6.6.1; Quantum ESPRESSO 7.5 for the free atoms' tabulated potentials", "run_in": "PBEsol-1/2", "in_general": "Ferreira, Marques and Teles's method (2008) adds to PBEsol the change in an atom's potential on losing half an electron, cut off to give the widest gap. It is self-consistent, without spin–orbit coupling. Against Tran and Blaha's measured gaps (2017), ours average 0.3 eV too wide for 32 semiconductors (at worst 1.0), and too narrow for five wide-gap oxides (0.5), seven wide-gap halides (1.0), and copper(I) oxide and halides (0.9). Quantum ESPRESSO's atomic code gives that change in the potential, and VASP the levels. Our own scripts trim the change, add it to the PAW data, choose the shells and radii, and find the band edges.", "caveats": ["Its base functional and its rule for d shells were kept here partly because the alternatives overshot measured gaps further, and this crystal may have been among those compared."]}, "caution": "Some of these results are doubtful; see the notes after them.", "structure": {"cell": {"a": 5.447, "c": 10.73}, "sites": [["Zn", "4a", 0, 0, 0], ["Ge", "4b", 0, 0, 0.5], ["P", "8d", 0.2542, 0.25, 0.125]], "relaxed_in": "r²SCAN", "starting_structure": "a measured one from the Crystallography Open Database"}, "values": {"band_gap_in_PBEsol-1/2_in_eV": 1.9, "excess_of_the_least_direct_gap_over_the_band_gap_in_PBEsol-1/2_in_eV": 0.11}, "notes_on_the_results": {"notes": ["Band gap in PBEsol-1/2, by VASP, on the structure that r²SCAN gave: 1.90 eV, indirect, from Γ to the zone-boundary point k = (0.5, 0.5, 0). The least direct gap is 2.02 eV, at Γ. Here k is in the reciprocal axes of the conventional cell.", "In plain PBEsol, the valence top's projection on the atoms' orbitals is 71% P p. Half an electron was taken from P 3p.", "The radius was scanned on a coarser k-mesh, where plain PBEsol gives a gap of 1.08 eV. With P 3p's potential cut off at 1.69, 1.98 and 2.31 Å, the gap is 1.84, 1.87 and 1.64 eV, so 1.86 Å was taken, at the peak of a curve through those.", "With the correction, Zn 3d holds 14% of the top on that mesh, short of the quarter from which a shell is corrected. Correcting it too would give 2.02 eV there, in place of 1.89. That threshold is only a convention, and a like crystal may fall on its other side.", "With the correction, the projection is 71% P p and 14% Zn d at the valence top, and 33% Ge s, 25% P p and 19% P s at the conduction bottom.", "Band gap in r²SCAN itself, by our DFT code in the ground state: 1.43 eV, indirect, from Γ to a point near k = (0.14, 0, 1)."]}, "run_times": {"this_calculation": ["VASP, PBEsol-1/2 ground state and band-edge search, with the coarser runs that choose the correction (8 atoms, 75 k-points): 76 s on 16 vCPUs (AMD EPYC)."]}}